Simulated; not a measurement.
{"material": "amorphous Ti₄₅Hf₃₁W₁₅Ta₉ oxide", "nominal_atomic_percent": {"Hf": 9.7, "O": 68.7, "Ta": 2.82, "Ti": 14.08, "W": 4.69}, "how_its_cells_were_made": "The learned potential PET-MAD-S 1.6 cooled 6 melts of about 99 atoms (starting temperature 3500 to 4400 K) at 76 to 96 K/ps, with its pressure corrected to DFT's, to 45% of their starting temperature, and then to 300 K in a few ps. VASP, in r²SCAN+rVV10 without spin, then relaxed each glass's atoms and volume at 0 K. Springs kept the hot anions from pairing. So fast a quench leaves more disorder than a real glass has, and the composition may really crystallise or unmix.", "cell": "Number 6 of 6. One cell's values scatter about the glass's.", "atoms_in_the_cell": {"Hf": 9, "O": 66, "Ta": 2, "Ti": 14, "W": 5}, "structure": {"method": "A learned potential's quench, last relaxed in r²SCAN+rVV10 by our DFT code.", "cubic_cell_side_angstrom": 10.648, "positions_angstrom": {"Hf": [[9.61, 7.4, 8.93], [6.03, 10.53, 2.9], [1.96, 3.64, 4.62], [1.4, 2.3, 9.77], [7.24, 9.08, 0.14], [9.94, 5.22, 6.66], [4.06, 4.27, 9.62], [9.89, 9.42, 2.59], [4.92, 4.9, 6.5]], "O": [[9.62, 5.72, 4.82], [5.03, 3.14, 0.44], [9.82, 0.24, 7.08], [3.99, 0.59, 2.73], [4.39, 6.17, 2.49], [9.0, 7.16, 6.94], [9.72, 5.39, 8.97], [2.01, 4.36, 9.63], [0.93, 0.28, 9.95], [9.98, 5.59, 1.36], [7.17, 7.42, 5.07], [1.26, 1.9, 7.63], [7.81, 9.6, 2.02], [1.94, 5.26, 1.51], [8.59, 10.3, 9.9], [3.31, 2.38, 8.79], [6.49, 5.91, 7.25], [2.46, 2.25, 0.8], [7.61, 1.58, 6.9], [8.95, 3.62, 7.48], [2.71, 7.84, 1.32], [7.88, 4.78, 0.08], [1.08, 6.94, 9.85], [0.36, 3.61, 6.0], [8.25, 3.26, 4.42], [9.02, 7.44, 2.77], [9.91, 1.98, 8.92], [5.72, 4.08, 4.9], [4.94, 9.64, 4.85], [3.62, 5.72, 7.96], [5.52, 3.71, 8.19], [2.08, 5.56, 4.31], [7.34, 2.47, 9.59], [5.29, 8.82, 10.16], [7.49, 0.49, 4.19], [3.31, 3.32, 3.2], [0.19, 8.96, 8.76], [0.29, 3.23, 3.25], [8.79, 7.52, 0.14], [5.87, 2.28, 2.65], [0.85, 6.28, 7.28], [6.65, 7.2, 1.07], [3.37, 0.0, 7.52], [3.22, 3.64, 6.28], [5.75, 0.37, 8.73], [7.45, 9.57, 6.55], [9.88, 0.78, 2.41], [2.83, 10.15, 0.6], [2.94, 8.49, 9.09], [7.33, 5.28, 2.72], [8.22, 2.72, 1.92], [4.98, 1.79, 6.65], [5.15, 8.42, 7.31], [1.29, 9.79, 2.97], [9.52, 9.16, 4.65], [5.0, 8.94, 2.21], [2.96, 8.11, 3.86], [2.32, 1.51, 5.3], [4.65, 6.63, 5.37], [6.32, 0.54, 0.83], [2.6, 8.16, 6.59], [0.1, 8.8, 0.92], [9.82, 1.46, 5.03], [7.62, 8.09, 8.8], [10.5, 3.54, 10.61], [4.46, 6.0, 10.47]], "Ta": [[1.55, 9.02, 10.45], [7.01, 7.69, 7.02]], "Ti": [[8.53, 10.54, 5.58], [8.86, 7.33, 4.59], [0.82, 5.28, 0.16], [2.97, 9.63, 2.37], [4.5, 9.46, 8.66], [9.99, 0.04, 8.93], [9.01, 3.69, 9.47], [10.12, 2.17, 6.9], [2.28, 6.94, 8.07], [2.67, 6.38, 2.78], [6.71, 2.27, 0.8], [3.86, 2.28, 1.92], [6.76, 3.71, 3.55], [4.76, 7.31, 1.05]], "W": [[3.93, 8.25, 5.37], [3.05, 1.69, 6.92], [8.25, 6.08, 1.33], [9.47, 2.26, 3.35], [6.28, 1.9, 7.97]]}}, "density": {"method": "The volume that VASP's r²SCAN+rVV10 gave after the learned potential's quench.", "known_error": "It was 4% from the measured density (root mean square) in 45 oxide glasses and dense films.", "g_per_cm3": 6.35}, "thermal_conductivity": {"method": "Calculated by the harmonic theory of Allen and Feldman, in r²SCAN+rVV10 without spin, by our plane-wave PAW DFT code. That relaxed the cell's atoms again at its volume, to 0.003 eV/Å, and found its force constants by perturbation theory, at 500 eV and Γ. They were interpolated to 4×4×4 wavevectors, with the long-ranged forces of the Born charges. A mode's diffusivity sums its couplings to the others by the heat flux, and we gave that sum's delta function a Gaussian's standard deviation of 1.2 meV, which is four spacings of the lower half of the modes. The modes have Bose–Einstein statistics, and the structure is frozen at every temperature. Anharmonicity, the long free paths of sound waves, any electrons' heat and a film's interfaces are left out.", "known_error": "It usually reads low, and it failed its check on films. For about 55 bulk oxide glasses at room temperature, it gave a median 0.8 of the measured value, and 0.65 to 1.1 for eight in ten. About a quarter of those were measured as diffusivities, which we multiplied by our own heat capacities. For 19 oxide and nitride films the median was 0.8 too, but that range was 0.5 to 1.6, and it predicted the changes between one laboratory's films no better than assuming none. In–Zn and In–Ga–Zn oxides read 0.45 to 0.75, and no oxide of Hf or Zr could be checked. Other temperatures are nearly unchecked, and the cold values can be much lower still, as Si₃N₄'s was at 100 K.", "at_300_k_w_per_m_k": 0.801, "along_x_y_and_z_at_300_k_w_per_m_k": [0.802, 0.841, 0.759], "by_temperature_w_per_m_k": {"100 K": 0.361, "150 K": 0.517, "200 K": 0.639, "250 K": 0.731, "300 K": 0.801, "400 K": 0.893, "500 K": 0.947, "600 K": 0.98}}, "dielectric_response": {"method": "Perturbation theory in r²SCAN+rVV10 by our DFT code, on a shifted 2×2×2 mesh, with the ions' part from the harmonic modes at Γ. One soft mode can dominate that part in a cell.", "known_error": "These weren't themselves checked against measurements. In 356 oxide cells both constants were a median 2% above those of a method in VASP, whose static constant erred by about 25% against measured oxides. That one was 1.6 to 1.8 times too high for five of nine films with much La or Zr, and only 0.4 to 0.6 of the four highest measured constants, those of Nb₂O₅, SrTa₂O₆, LaLuO₃ and a bismuth borate.", "electronic_dielectric_constant": 4.79, "static_dielectric_constant": 26.1, "mean_born_charges_e": {"Hf": 5.57, "O": -2.51, "Ta": 6.35, "Ti": 5.02, "W": 6.48}}, "run_times": ["r²SCAN+rVV10 relaxation, perturbation theory with a field and Allen–Feldman sums in our DFT code (96 atoms): 561 s on 16 vCPUs (AMD EPYC)."]}